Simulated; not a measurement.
{"series": "Guests making the same hops into vacancies of amorphous Hf₄₁Si₁₁N₄₈, in which only the guest changes", "guest": "In", "host": "amorphous Hf₄₁Si₁₁N₄₈", "what": "One In atom on a site of Hf, hopping into a vacancy of that site's element beside it. A real glass needn't diffuse by vacancies, which can close up, above all when it's warm.", "method": "Plane-wave PAW DFT in our DFT code, in neutral cells at the host's own lattice, with a Gaussian smearing of 0.1 eV and no vibrational terms. r²SCAN relaxed the atoms to about 0.025 eV/Å, and ran climbing-image elastic bands to 0.06, at the one k-point (¼, ¼, ¼) and without the program's default test that a top has only one unstable direction. Its energies are single points with a search for lower electronic states, on a shifted 2×2×2 mesh, with a smooth cutoff centred on 510 eV, and are extrapolated to no smearing. PBEsol and RPBE have the same structures, scaled to the host's volume in that functional, with no relaxation or search of their own, so a very low barrier can come out negative. They start from r²SCAN's state, or for a foreign guest from V to Ni afresh, with a moment on it.", "search": "The learned potential PET-MAD-S 1.6 tried 24 random vacancies, each with up to three of its nearest like atoms. 21 stayed open at both ends of a hop with a barrier, and each took its easiest such hop. r²SCAN ran 12 of them for the host's own atom, and these are among those that it confirmed. So they aren't a fair sample of all its sites, and probably favour that atom over a guest. A guest starts from that atom's band. The potential also relaxed three bowed paths for it, and r²SCAN ran the lowest that went another way, if that was about as low. Other neighbours' hops, and the vacancy's way back round the guest, weren't tried.", "definitions": "The substitution energy is that of exchanging a host atom for the guest, with both elements as reservoirs. It and the binding count from any lower state to which the host relaxed once its atom was put back (host_settled_by_eV). A vacancy's formation energy is against its own element too. The binding is positive where the guest makes the vacancy cheaper to form. The barrier is the path's top over its start. The activation over the host's own atom is the guest's barrier, less that atom's on the same hop and less the binding. An element's reference is its crystal, relaxed in each functional: body-centred tetragonal In; hexagonal close-packed Hf. A rate is (kT/h) exp(−barrier/kT), with that prefactor assumed, for a guest that is already at the start. It ignores the hop back, and so is no rate of diffusion. Neighbours lie within 0.45 Å of the sum of the two covalent radii. Charges and volumes are Bader's, and are null where the program warned of unstable basins at or beside the guest, and for Be, whose charges proved erratic. Moments are Hirshfeld's, and in a host that is otherwise no magnet a small one on the cell alone may be an artefact. atoms_near lists those within 3.6 Å of the guest, by their x, y and z from it in Å. band is at the one k-point, and gives each image's distance of the guest from its start in Å, and its energy in eV. Of the other bands, an unfinished one was usually stopped as too high, so its top is no saddle, and one to no well ends under 0.05 eV below its top. band's_warnings are the program's own codes. estimated_change_at_a_relaxed_volume_eV comes from the pressures and the bulk modulus, and isn't included in any value.", "lab_check": "This sort of host hasn't been checked. In metallic glasses, changes between guests in the main method's mean activation over the host's own atom missed those in measured activation energies of diffusion by 105% of their size.", "known_errors": "Sites differ, and one guest's barriers in one host scatter by a median 60% of their mean. A missed path leaves a barrier too high. Twice as many bowed paths from another seed moved 48 barriers by a mean of 0.000 eV (0.0% of their mean size). Going from the one k-point to the mesh moved 1309 barriers of voids and vacancies by a mean of 0.05 eV (5% of their mean size), and a 3×3×3 mesh then moved 16 voids' barriers by a mean of 0.02 eV (1% of their mean size). VASP's r²SCAN, on the same structures, differed from 23 barriers by a mean of 0.005 eV (0.5% of their mean size). The test of a top's order left 13 voids' barriers unchanged, 12 of them in metallic glasses. Three more, in trial cells of nitrides, gave no comparison, as the repeat found a lower start. No larger cell was tried.", "the_host": {"cells": "3 periodic cells with no surface, chosen from four or five for a low energy and no strong Bragg peak, though so small a cell can be partly ordered or demixed. Learned potentials quenched them from the melt (NEP89, under 1 GPa, at about 600 K/ps; PET-MAD-S 1.6 at about 300 K/ps), with springs to keep hot anions from pairing. The learned PET-MAD-S 1.6 annealed each briefly and kept whichever of 430 or more local disturbances, swaps of unlike atoms among them, lowered it, and r²SCAN relaxed it to about zero stress. Such a glass can still settle further, and a deposited film can be more porous, less pure or crystalline.", "atoms_in_a_cell": {"Hf": 46, "N": 54, "Si": 12}, "in_r²SCAN_without_spin": {"density_g_cm3": 9.89, "one_cell's_rough_bulk_modulus_GPa": 170, "states_at_the_Fermi_level_per_eV_and_atom": 0.15, "mean_Bader_charges_e": {"Hf": 2.19, "N": -1.85, "Si": -0.09}}}, "over_the_hops": {"on_Hf_sites": {"substitution_energy_eV": {"count": 4, "mean": {"r²SCAN": 3.65, "PBEsol": 3.76, "RPBE": 3.55}, "r²SCAN's_range": [2.44, 4.41], "r²SCAN's_standard_error": 0.47, "methods'_agreement_beyond_0.05_eV": {"on_each_member's_sign": {"agree": 4, "disagree": 0}, "on_each_pair's_order": {"agree": 5, "disagree": 0, "too_close_to_tell": 1}}}, "binding_to_the_vacancy_eV": {"count": 4, "mean": {"r²SCAN": 0.0, "PBEsol": 0.04, "RPBE": 0.01}, "r²SCAN's_range": [-0.53, 0.43], "r²SCAN's_standard_error": 0.21, "methods'_agreement_beyond_0.05_eV": {"on_each_member's_sign": {"agree": 4, "disagree": 0}, "on_each_pair's_order": {"agree": 6, "disagree": 0}}}, "barrier_eV": {"count": 4, "mean": {"r²SCAN": 0.44, "PBEsol": 0.39, "RPBE": 0.41}, "r²SCAN's_range": [0.26, 0.83], "r²SCAN's_standard_error": 0.13, "methods'_agreement_beyond_0.05_eV": {"on_each_member's_sign": {"agree": 4, "disagree": 0}, "on_each_pair's_order": {"agree": 3, "disagree": 2, "too_close_to_tell": 1}}}, "activation_over_the_host's_own_atom_eV": {"count": 4, "mean": {"r²SCAN": -1.36, "PBEsol": -1.42, "RPBE": -1.25}, "r²SCAN's_range": [-1.48, -1.24], "r²SCAN's_standard_error": 0.05, "methods'_agreement_beyond_0.05_eV": {"on_each_member's_sign": {"agree": 4, "disagree": 0}, "on_each_pair's_order": {"agree": 0, "disagree": 4, "too_close_to_tell": 2}}}}}, "hops": [{"hop": 1, "cell": 1, "between_sites_of": "Hf", "doubts": ["Some of these results are doubtful; see the notes after them."], "barrier_eV": {"r²SCAN": 0.26, "PBEsol": 0.19, "RPBE": 0.39}, "end_over_start_eV": {"r²SCAN": 0.25, "PBEsol": 0.14, "RPBE": 0.38}, "substitution_energy_eV": {"r²SCAN": 4.38, "PBEsol": 4.48, "RPBE": 4.28}, "binding_to_the_vacancy_eV": {"r²SCAN": 0.43, "PBEsol": 0.48, "RPBE": 0.46}, "activation_over_the_host's_own_atom_eV": {"r²SCAN": -1.36, "PBEsol": -1.48, "RPBE": -1.22}, "barrier_of_the_host's_own_atom_eV": {"r²SCAN": 1.19, "PBEsol": 1.19, "RPBE": 1.15}, "vacancy's_formation_energy_with_no_guest_eV": {"r²SCAN": 2.81, "PBEsol": 3.36, "RPBE": 2.31}, "log10_of_the_hop's_rate_per_s": {"100 °C": {"r²SCAN": 9.3, "PBEsol": 10.3, "RPBE": 7.6, "spread": 2.7}, "400 °C": {"r²SCAN": 11.2, "PBEsol": 11.7, "RPBE": 10.2, "spread": 1.5}}, "in_r²SCAN": {"with_no_vacancy": {"distance_from_the_site_Å": 0.2, "neighbours": {"Hf": {"count": 7, "shortest_Å": 3.0, "mean_Å": 3.31}, "N": {"count": 5, "shortest_Å": 2.27, "mean_Å": 2.4}, "Si": {"count": 1, "shortest_Å": 2.55, "mean_Å": 2.55}}, "charge_e": 1.32, "volume_Å³": 13.7, "moment_μB": 0.0}, "at_the_start": {"neighbours": {"Hf": {"count": 3, "shortest_Å": 3.39, "mean_Å": 3.46}, "N": {"count": 4, "shortest_Å": 2.16, "mean_Å": 2.29}, "Si": {"count": 2, "shortest_Å": 2.78, "mean_Å": 2.8}}, "charge_e": 1.55, "volume_Å³": 14.2, "moment_μB": 0.0, "atoms_near": "N 1.05 -1.67 -0.87; N 0.47 2.21 -0.07; N -0.79 0.89 -2.06; N 0.72 -0.79 2.13; Si -2.50 -1.19 -0.06; N -1.41 1.51 1.90; Si -0.89 2.39 -1.22; Si 0.39 -2.95 0.16; N 3.10 0.05 0.14; Hf 2.61 0.29 2.13; Hf -0.36 0.50 3.36; Hf -0.03 3.09 1.77"}, "at_the_top": {"neighbours": {"Hf": {"count": 5, "shortest_Å": 3.06, "mean_Å": 3.28}, "N": {"count": 6, "shortest_Å": 2.13, "mean_Å": 2.32}}, "charge_e": 1.7, "volume_Å³": 13.2, "moment_μB": 0.0, "atoms_near": "N -0.35 -2.05 0.48; N 1.63 -0.29 1.49; N -2.11 0.54 -0.71; N -0.84 1.85 1.31; N 1.39 -0.62 -1.88; N 0.39 1.99 -1.33; Si -2.28 1.95 0.26; Hf -1.29 0.85 -2.64; Hf 0.59 3.07 0.44; Hf 1.77 -2.37 1.28; N -1.59 -1.32 -2.59; Hf -1.23 -2.90 -1.18; Hf 3.20 0.98 1.29"}, "moving_most_across_the_top": "N, 6.8 Å from the guest", "at_the_end": {"neighbours": {"Hf": {"count": 6, "shortest_Å": 3.09, "mean_Å": 3.34}, "N": {"count": 6, "shortest_Å": 2.13, "mean_Å": 2.32}}, "charge_e": 1.7, "volume_Å³": 13.2, "moment_μB": 0.0}, "jump_Å": 2.13, "neighbours_left_behind": 6, "other_atoms_that_moved_over_1_Å": [], "band": [[0.0, 0.0], [0.4, 0.08], [0.9, 0.2], [1.4, 0.26], [1.9, 0.19], [2.1, 0.19], [2.1, 0.27], [2.1, 0.27]], "moved_with_spin": false, "rise_in_the_cell's_pressure_from_start_to_top_GPa": -0.13, "estimated_change_at_a_relaxed_volume_eV": {"barrier": 0.0}}, "notes_on_the_results": {"doubts": ["The motion across the top is chiefly that of other atoms, so the barrier of the hopping atom's own step may differ.", "The end lies under 0.05 eV below the top, on the band or in the single points, so the guest may fall straight back."]}}, {"hop": 2, "cell": 1, "between_sites_of": "Hf", "doubts": ["Some of these results are doubtful; see the notes after them."], "barrier_eV": {"r²SCAN": 0.32, "PBEsol": 0.27, "RPBE": 0.29}, "end_over_start_eV": {"r²SCAN": 0.32, "PBEsol": 0.27, "RPBE": 0.29}, "substitution_energy_eV": {"r²SCAN": 2.44, "PBEsol": 2.65, "RPBE": 2.49}, "binding_to_the_vacancy_eV": {"r²SCAN": 0.22, "PBEsol": 0.18, "RPBE": 0.29}, "activation_over_the_host's_own_atom_eV": {"r²SCAN": -1.24, "PBEsol": -1.26, "RPBE": -1.37}, "barrier_of_the_host's_own_atom_eV": {"r²SCAN": 1.35, "PBEsol": 1.35, "RPBE": 1.36}, "vacancy's_formation_energy_with_no_guest_eV": {"r²SCAN": 2.23, "PBEsol": 2.63, "RPBE": 1.91}, "log10_of_the_hop's_rate_per_s": {"100 °C": {"r²SCAN": 8.6, "PBEsol": 9.2, "RPBE": 9.0, "spread": 0.6}, "400 °C": {"r²SCAN": 10.7, "PBEsol": 11.1, "RPBE": 11.0, "spread": 0.4}}, "in_r²SCAN": {"with_no_vacancy": {"distance_from_the_site_Å": 0.8, "neighbours": {"Hf": {"count": 6, "shortest_Å": 2.95, "mean_Å": 3.15}, "N": {"count": 2, "shortest_Å": 2.27, "mean_Å": 2.39}, "Si": {"count": 2, "shortest_Å": 2.73, "mean_Å": 2.8}}, "charge_e": 0.42, "volume_Å³": 20.5, "moment_μB": 0.0}, "at_the_start": {"neighbours": {"Hf": {"count": 6, "shortest_Å": 2.93, "mean_Å": 3.26}, "N": {"count": 2, "shortest_Å": 2.36, "mean_Å": 2.37}, "Si": {"count": 1, "shortest_Å": 2.95, "mean_Å": 2.95}}, "charge_e": 0.45, "volume_Å³": 23.8, "moment_μB": 0.0, "atoms_near": "N -1.02 1.54 -1.48; N -2.35 -0.39 0.11; Hf 2.45 -1.59 0.24; Si 1.52 -1.01 -2.31; N 2.87 0.35 0.65; N 1.49 2.55 -0.88; Hf -1.95 -0.32 2.42; Hf -2.77 1.72 -0.17; Hf 0.04 1.05 -3.14; Hf -2.60 -0.78 -1.91; N -0.21 -0.75 3.37; Si -1.27 2.68 1.81; Hf 2.41 2.43 1.10"}, "at_the_top": {"neighbours": {"Hf": {"count": 4, "shortest_Å": 2.92, "mean_Å": 3.16}, "N": {"count": 2, "shortest_Å": 2.29, "mean_Å": 2.35}}, "charge_e": 0.54, "volume_Å³": 23.8, "moment_μB": 0.0, "atoms_near": "N -0.94 -1.03 1.81; N 2.15 -0.01 -1.10; Hf 1.68 2.33 -0.55; Hf -2.76 -0.61 0.92; N 1.31 -2.62 0.57; Si 0.94 1.54 2.39; Hf 1.86 -2.00 -1.63; Si -2.04 2.49 0.31; N -3.06 -0.62 -1.26; Hf 0.20 -2.57 2.45; N 0.70 2.38 -2.60"}, "moving_most_across_the_top": "the guest", "at_the_end": {"neighbours": {"Hf": {"count": 4, "shortest_Å": 2.92, "mean_Å": 3.16}, "N": {"count": 2, "shortest_Å": 2.29, "mean_Å": 2.35}}, "charge_e": 0.54, "volume_Å³": 23.8, "moment_μB": 0.0}, "jump_Å": 1.69, "neighbours_left_behind": 6, "other_atoms_that_moved_over_1_Å": [], "band": [[0.0, 0.0], [0.0, 0.02], [0.0, 0.05], [0.1, 0.07], [0.1, 0.09], [0.3, 0.15], [0.6, 0.21], [0.8, 0.25], [1.3, 0.28], [1.5, 0.28], [1.7, 0.28]], "band's_warnings": ["barrier_unreliable"], "moved_with_spin": false, "rise_in_the_cell's_pressure_from_start_to_top_GPa": 0.08, "estimated_change_at_a_relaxed_volume_eV": {"barrier": 0.0}}, "notes_on_the_results": {"doubts": ["The end lies under 0.05 eV below the top, on the band or in the single points, so the guest may fall straight back.", "At the end, the guest lies over 1 Å from its place in the hop of the host's own atom."]}}, {"hop": 3, "cell": 2, "between_sites_of": "Hf", "barrier_eV": {"r²SCAN": 0.83, "PBEsol": 0.79, "RPBE": 0.72}, "end_over_start_eV": {"r²SCAN": 0.15, "PBEsol": 0.08, "RPBE": 0.3}, "substitution_energy_eV": {"r²SCAN": 3.36, "PBEsol": 3.4, "RPBE": 3.13}, "binding_to_the_vacancy_eV": {"r²SCAN": -0.53, "PBEsol": -0.42, "RPBE": -0.64}, "activation_over_the_host's_own_atom_eV": {"r²SCAN": -1.48, "PBEsol": -1.52, "RPBE": -1.18}, "barrier_of_the_host's_own_atom_eV": {"r²SCAN": 2.84, "PBEsol": 2.73, "RPBE": 2.54}, "log10_of_the_hop's_rate_per_s": {"100 °C": {"r²SCAN": 1.7, "PBEsol": 2.2, "RPBE": 3.1, "spread": 1.4}, "400 °C": {"r²SCAN": 7.0, "PBEsol": 7.2, "RPBE": 7.7, "spread": 0.7}}, "in_r²SCAN": {"with_no_vacancy": {"distance_from_the_site_Å": 0.5, "neighbours": {"Hf": {"count": 5, "shortest_Å": 3.26, "mean_Å": 3.32}, "N": {"count": 2, "shortest_Å": 2.15, "mean_Å": 2.21}, "Si": {"count": 2, "shortest_Å": 2.67, "mean_Å": 2.8}}, "charge_e": 1.03, "volume_Å³": 17.6, "moment_μB": 0.0}, "at_the_start": {"neighbours": {"Hf": {"count": 5, "shortest_Å": 3.21, "mean_Å": 3.36}, "N": {"count": 3, "shortest_Å": 2.13, "mean_Å": 2.2}, "Si": {"count": 1, "shortest_Å": 2.67, "mean_Å": 2.67}}, "charge_e": 1.34, "volume_Å³": 16.5, "moment_μB": 0.0, "atoms_near": "N -2.09 0.12 0.37; N 0.45 -2.11 0.37; N 0.20 1.38 -1.79; Si 1.31 1.67 1.63; N 2.20 -0.87 -1.65; Si 0.14 -0.09 3.08; Hf 1.23 2.82 -0.91; Hf -2.37 0.45 2.29; Hf 1.14 0.23 -3.13; Hf 2.50 -2.30 -0.07; Hf -3.11 -1.64 0.08"}, "at_the_top": {"neighbours": {"Hf": {"count": 2, "shortest_Å": 2.83, "mean_Å": 3.02}, "N": {"count": 2, "shortest_Å": 2.01, "mean_Å": 2.08}, "Si": {"count": 1, "shortest_Å": 2.63, "mean_Å": 2.63}}, "charge_e": 1.19, "volume_Å³": 19.9, "moment_μB": 0.0, "atoms_near": "N -1.62 -1.06 0.55; N 1.02 0.41 -1.86; Si 1.95 0.34 1.73; Hf 2.14 1.68 -0.78; N 0.60 2.84 -0.07; Hf -1.76 -0.88 2.53; N -2.45 2.34 0.85"}, "moving_most_across_the_top": "the guest", "at_the_end": {"neighbours": {"Hf": {"count": 6, "shortest_Å": 3.08, "mean_Å": 3.38}, "N": {"count": 5, "shortest_Å": 2.09, "mean_Å": 2.3}}, "charge_e": 1.61, "volume_Å³": 14.6, "moment_μB": 0.0, "cell's_moment_μB": 0.5}, "jump_Å": 2.8, "neighbours_left_behind": 5, "other_atoms_that_moved_over_1_Å": [], "band": [[0.0, 0.0], [0.2, 0.15], [0.6, 0.52], [1.2, 0.79], [1.5, 0.82], [1.9, 0.77], [2.4, 0.5], [2.7, 0.17], [2.8, 0.12]], "moved_with_spin": false, "rise_in_the_cell's_pressure_from_start_to_top_GPa": 0.5, "estimated_change_at_a_relaxed_volume_eV": {"barrier": -0.04}}}, {"hop": 4, "cell": 3, "between_sites_of": "Hf", "barrier_eV": {"r²SCAN": 0.35, "PBEsol": 0.3, "RPBE": 0.24}, "end_over_start_eV": {"r²SCAN": -0.19, "PBEsol": -0.14, "RPBE": -0.32}, "substitution_energy_eV": {"r²SCAN": 4.41, "PBEsol": 4.53, "RPBE": 4.29}, "binding_to_the_vacancy_eV": {"r²SCAN": -0.13, "PBEsol": -0.08, "RPBE": -0.08}, "activation_over_the_host's_own_atom_eV": {"r²SCAN": -1.35, "PBEsol": -1.44, "RPBE": -1.23}, "barrier_of_the_host's_own_atom_eV": {"r²SCAN": 1.84, "PBEsol": 1.82, "RPBE": 1.55}, "vacancy's_formation_energy_with_no_guest_eV": {"r²SCAN": 2.15, "PBEsol": 2.54, "RPBE": 1.77}, "log10_of_the_hop's_rate_per_s": {"100 °C": {"r²SCAN": 8.1, "PBEsol": 8.8, "RPBE": 9.7, "spread": 1.6}, "400 °C": {"r²SCAN": 10.5, "PBEsol": 10.9, "RPBE": 11.4, "spread": 0.9}}, "in_r²SCAN": {"with_no_vacancy": {"distance_from_the_site_Å": 0.1, "neighbours": {"Hf": {"count": 10, "shortest_Å": 3.12, "mean_Å": 3.27}, "N": {"count": 5, "shortest_Å": 2.11, "mean_Å": 2.26}}, "charge_e": 1.58, "volume_Å³": 12.9, "moment_μB": 0.0}, "at_the_start": {"neighbours": {"Hf": {"count": 6, "shortest_Å": 2.95, "mean_Å": 3.21}, "N": {"count": 5, "shortest_Å": 2.19, "mean_Å": 2.27}}, "charge_e": 1.66, "volume_Å³": 13.4, "moment_μB": 0.0, "atoms_near": "N 0.38 0.70 -2.04; N 0.81 -1.89 -0.88; N -2.17 0.46 -0.47; N 1.92 -0.27 1.24; N -0.07 1.70 1.66; N -0.62 -1.53 2.09; Hf 0.63 0.01 2.88; Hf -2.00 2.10 1.01; Hf 2.04 -0.70 -2.25; Hf 2.22 -2.25 0.60; N -1.84 -2.63 -0.51; Hf -1.77 0.81 -2.67"}, "at_the_top": {"neighbours": {"Hf": {"count": 6, "shortest_Å": 3.07, "mean_Å": 3.23}, "N": {"count": 3, "shortest_Å": 2.09, "mean_Å": 2.11}}, "charge_e": 1.5, "volume_Å³": 15.8, "moment_μB": 0.0, "atoms_near": "N -0.12 -0.08 -2.08; N -0.61 0.95 1.76; N 1.41 -0.98 1.30; N -2.74 -0.25 -0.43; N 0.31 -2.67 -0.88; Hf -2.57 1.28 1.08; Hf 0.09 -0.81 2.97; Hf 1.52 -1.52 -2.23; Hf 1.11 1.58 -2.60; Si 0.89 3.16 -0.68; Hf -2.31 0.02 -2.55; Hf 1.62 -2.98 0.62; N -1.11 -2.41 2.26"}, "moving_most_across_the_top": "the guest", "at_the_end": {"neighbours": {"Hf": {"count": 6, "shortest_Å": 3.02, "mean_Å": 3.31}, "N": {"count": 3, "shortest_Å": 2.12, "mean_Å": 2.22}, "Si": {"count": 1, "shortest_Å": 2.61, "mean_Å": 2.61}}, "charge_e": 1.24, "volume_Å³": 16.5, "moment_μB": 0.0}, "jump_Å": 2.51, "neighbours_left_behind": 6, "other_atoms_that_moved_over_1_Å": [], "band": [[0.0, 0.0], [0.5, 0.16], [0.9, 0.36], [1.4, 0.16], [1.8, -0.11], [2.1, -0.15], [2.2, -0.13], [2.5, -0.18]], "moved_with_spin": false, "rise_in_the_cell's_pressure_from_start_to_top_GPa": 0.17, "estimated_change_at_a_relaxed_volume_eV": {"barrier": 0.0}}}], "run_times": ["r²SCAN relaxations and elastic bands in our DFT code, for a hop into a vacancy, 3 runs (111 atoms): 30 to 61 s each on one H200.", "searches for lower electronic states, and single points in r²SCAN, PBEsol and RPBE, in our DFT code, 4 runs (111 atoms): 88 to 155 s each on one H200.", "a search for paths on the learned potential PET-MAD-S 1.6, 4 runs (111 atoms): 329 to 558 s each on 4 vCPUs (AMD EPYC, Intel Xeon).", "r²SCAN relaxations and elastic bands in our DFT code, for a hop into a vacancy, 5 runs (111 atoms): 27 to 57 s each on one H100.", "searches for lower electronic states, and single points in r²SCAN, PBEsol and RPBE, in our DFT code, 11 runs (111 to 112 atoms): 39 to 142 s each on one H100.", "r²SCAN relaxations in our DFT code, of a guest on the host's site, 4 runs (112 atoms): 170 to 333 s each on 8 vCPUs (AMD EPYC, AMD EPYC 9755, Intel Xeon).", "r²SCAN relaxation of an element's crystal in our DFT code, 2 runs (1 to 2 atoms): 15 to 19 s each on 8 vCPUs (AMD EPYC).", "PBEsol relaxation of an element's crystal in our DFT code, 2 runs (1 to 2 atoms): 10 to 16 s each on 8 vCPUs (AMD EPYC).", "RPBE relaxation of an element's crystal in our DFT code, 2 runs (1 to 2 atoms): 11 to 20 s each on 8 vCPUs (AMD EPYC)."]}